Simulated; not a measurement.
{"formula": "Pt15Zn4Sb", "space_group": "P4/mmm", "property": "orbital make-up of the electronic states", "method": {"name": "r²SCAN, with Löwdin's projections of the states", "program": "our DFT code", "known_error": "In our tests on 61 crystals, our DFT code and VASP agreed within 0.05 eV on a centre and 1 point on a share nine times in ten, but another choice of orbitals often changes a share by 10 to 60% of itself, and typically moves a centre by 0.1 eV, or by 0.3 for an early metal's d and 0.7 for a metal's p."}, "notes": ["Our DFT code projects the states on free atoms' orbitals, made orthogonal by Löwdin's method, and our own script averages over energy, so counts and shares are approximate.", "A shell's centre is the mean energy of the middle 80% of its filled states, over all its element's atoms, and its marks are the means around their 10% and 90% points. Its count includes its share of the bonds, so a formally empty shell has one too.", "In our tests against measurement (in arXiv:1505.05245 and arXiv:2007.11150), r²SCAN put the d states of Zn and Cd 1.6 to 3.2 eV too high.", "Energies are from the Fermi level, and states are counted down to −12 eV, or −17 for Zn 3d, Sb 5s and Sb 5p. A shell may have gaps between its marks, so its centre is a mean and needn't be a level. Weight in a distant band can pull a mark far out, and the centre too.", "Densities of states are of both spins, and are converged to about 5%, except beside narrow peaks and in dips. Those at the Fermi level are averaged over about 0.1 eV, so beside a steep edge they take in its tail.", "The rest of the states lies in shells that aren't named, such as most elements' outer s, or in no orbital, as between the atoms. Most metals' empty p shells aren't projected on, so their neighbours' counts and shares take in part of that weight.", "These states are calculated without spin–orbit coupling, which would split Pt 5d and Sb 5p."], "values": {"filled_shells": {"Pt 5d": {"electrons_per_atom": 9.0, "centre_eV": -3.37, "lower_mark_eV": -6.0, "upper_mark_eV": -1.1}, "Zn 3d": {"electrons_per_atom": 10.0, "centre_eV": -7.09, "lower_mark_eV": -7.5, "upper_mark_eV": -5.8}, "Sb 5s": {"electrons_per_atom": 1.7, "centre_eV": -10.02, "lower_mark_eV": -12.5, "upper_mark_eV": -1.3}, "Sb 5p": {"electrons_per_atom": 3.0, "centre_eV": -5.87, "lower_mark_eV": -8.1, "upper_mark_eV": -2.0}}, "states_at_the_fermi_level_per_eV_per_atom": 0.77, "mean_states_per_eV_per_atom_in_ranges_from_the_fermi_level": {"−1.5 to 0 eV": 0.91, "−0.3 to 0 eV": 0.72, "0 to 0.3 eV": 0.69, "0 to 1.5 eV": 0.37}, "shares_at_the_fermi_level_percent": {"Pt 5d": 81, "Sb 5p": 1, "the rest": 18}, "states_at_the_fermi_level_per_eV_per_atom_of_its_element": {"Pt 5d": 0.83, "Zn 3d": 0.017, "Sb 5s": 0.027, "Sb 5p": 0.14}}, "structure": {"cell": {"a": 3.921, "c": 19.678}, "sites": [["Pt", "1a", 0, 0, 0], ["Pt", "2e", 0, 0.5, 0.5], ["Pt", "2g", 0, 0, 0.2052], ["Pt", "2g", 0, 0, 0.4017], ["Pt", "4i", 0, 0.5, 0.1074], ["Pt", "4i", 0, 0.5, 0.3037], ["Zn", "2h", 0.5, 0.5, 0.2071], ["Zn", "2h", 0.5, 0.5, 0.4017], ["Sb", "1c", 0.5, 0.5, 0]], "relaxed_in": "r²SCAN", "starting_structure": "a calculated one from the Alexandria database"}, "ground_state": {"method": "r²SCAN", "program": "our DFT code", "energy_above_hull_meV_per_atom": 13, "magnetic_order": "none"}, "notes_on_the_results": {"notes": ["Within 1.5 eV of the Fermi level the density of states, per eV and atom and averaged over about 0.1 eV, is highest (1.65) at the lower end of that range. Within 1.5 eV of the Fermi level it is lowest (0.16) at +1.10 eV."]}, "run_times": {"this_property": ["Our DFT code, r²SCAN single point with density of states (20 atoms, 243 k-points, 1,156-point k-mesh for the density of states): 54 s on 16 vCPUs (AMD EPYC)."]}}